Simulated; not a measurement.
{"material": "amorphous As₁₅Ge₁₂Se₆₃Te₁₀", "family": "selector and phase-change alloys", "design": {"base": "Se", "second": "As", "second_percent": 15, "third": "Ge", "third_percent": 12, "fourth": "Te", "fourth_percent": 10}, "nominal_atomic_percent": {"As": 15.0, "Ge": 12.0, "Se": 63.0, "Te": 10.0}, "method": "One cell of this glass, which learned potentials quenched from the melt and DFT then relaxed. One cell's values scatter about the glass's. The melts were cooled under a load, which was chosen to bring six trial glasses near their measured densities. So fast a quench leaves more disorder than a real glass has, and the composition may really crystallise or unmix. VASP then calculated the cells in r²SCAN+rVV10 at one k-point, without spin. A cell counts as relaxed if no force is over 0.15 eV/Å. A learned potential proposes how the ions follow a strain or a field, and directions in which it slides are pinned. That can leave one cell's modulus a fifth too high. The moduli are Voigt's averages, an upper bound. Neighbours are counted within 0.4 Å of the sum of their covalent radii but not across four-membered rings, and their means are over the atoms. The mean bond length averages each kind of bond's median. The formation energy is from the elements' crystals and molecules, whose runs had their own cutoff and k-meshes, with no correction. The electrons' responses are plain r²SCAN's. The spectrum is of independent electrons on a finer mesh, with the empty bands raised by HSE06's shift. Tauc's line is fitted where α is 100,000 to 400,000 per cm. The index is at 1550 nm, from that spectrum alone. The index leaves out the defects' absorption, below the Tauc gap or under 0.25 eV in r²SCAN. A nearly gapless cell's index can be a fifth from the others'.", "check_against_measurements": {"summary": "Against measurements on chalcogenide films and glasses, this method's mean error, and its root-mean-square error in a change, were: density 3% low and 4% (32 cases, and 1 with no value); Young's modulus 14% low and 20% (32 cases); index 7% high and 11% (18 cases); dielectric constant κ 4% high and 24% (8 cases, and 2 with no value); Tauc gap 22% low and 29% (27 cases). Over amorphous materials of all sorts, they were 1% high and 2% for 50 bond lengths, and 1% high and 13% for 53 coordination numbers. Between like materials the Tauc gap did no better than predicting no change. There were too few cases to judge dielectric constant κ. No formation energy or thermal conductivity was compared.", "properties": {"density": {"bar": "met", "least_change_taken_as_resolved": "10%"}, "Young's modulus": {"bar": "missed, with an error in a change of 20%, against a bar of 13% and 44% for predicting no change", "least_change_taken_as_resolved": "22%"}, "refractive index": {"bar": "missed, with an error in a change of 11%, against a bar of 3.5% and 22% for predicting no change", "least_change_taken_as_resolved": "13%"}, "mean bond length": {"bar": "missed, with an error in a change of 2.7% among films, against a bar of 2% and 22% for predicting no change", "least_change_taken_as_resolved": "4%"}, "mean coordination number": {"bar": "missed, with an error in a change of 13% (15% among films), against a bar of 10% and 69% for predicting no change", "least_change_taken_as_resolved": "17%"}}, "failed": {"Tauc gap, between like materials": "an error in a change of 29%, against a bar of 9% and 24% for predicting no change"}}, "atoms_in_the_cell": {"As": 16, "Ge": 12, "Se": 64, "Te": 10}, "density_g_per_cm3": 4.543, "youngs_modulus_gpa": 17.565, "mean_coordination": 2.392, "mean_bond_length_angstrom": 2.43, "formation_energy_ev_per_atom": -0.074, "static_dielectric_constant": 10.03, "refractive_index": 2.792, "tauc_gap_ev": 1.41, "bulk_modulus_gpa": 14.546, "shear_modulus_gpa": 6.762, "electronic_dielectric_constant": 7.601, "hse06_gap_between_levels_at_gamma_ev": 1.51, "failures": [], "structure_from_the_learned_potential": {"cubic_cell_side_angstrom": 14.581, "positions_angstrom": {"As": [[7.92, 12.128, 6.907], [10.518, 4.878, 12.92], [1.445, 13.926, 2.247], [1.673, 8.306, 6.483], [12.513, 2.929, 10.384], [10.464, 0.129, 6.643], [9.842, 10.023, 12.105], [0.164, 11.634, 9.197], [2.758, 0.942, 7.805], [7.813, 9.746, 9.233], [4.644, 6.976, 8.551], [0.417, 11.745, 12.86], [13.186, 3.008, 2.322], [3.851, 11.145, 1.668], [8.438, 1.902, 12.625], [12.638, 7.799, 4.443]], "Ge": [[4.722, 3.876, 8.193], [12.72, 9.121, 14.13], [4.435, 2.226, 2.271], [9.09, 11.167, 3.784], [13.421, 6.628, 1.299], [9.166, 13.087, 0.58], [7.137, 4.574, 2.569], [12.389, 3.052, 6.815], [14.124, 14.438, 7.201], [7.374, 7.848, 4.194], [6.274, 14.287, 0.589], [4.327, 9.531, 5.188]], "Se": [[1.273, 13.989, 13.475], [4.624, 8.658, 13.886], [5.783, 6.664, 13.801], [5.805, 6.483, 3.028], [6.44, 8.885, 6.105], [14.405, 6.471, 3.445], [13.106, 4.443, 0.385], [4.856, 14.459, 2.48], [13.147, 11.451, 14.512], [0.184, 7.938, 14.419], [13.428, 12.289, 11.109], [2.718, 4.985, 13.038], [4.303, 0.878, 9.654], [0.786, 0.484, 9.129], [5.904, 1.818, 8.216], [3.581, 13.33, 13.051], [0.875, 12.806, 6.001], [11.364, 7.899, 7.911], [8.758, 14.277, 11.664], [5.992, 3.326, 0.852], [2.303, 6.614, 8.088], [13.04, 1.059, 0.907], [7.026, 12.054, 0.224], [5.033, 0.575, 13.29], [14.427, 2.743, 11.852], [2.082, 14.259, 4.592], [0.975, 8.759, 11.272], [13.652, 1.491, 5.56], [7.905, 8.68, 11.384], [10.353, 10.154, 5.541], [9.192, 6.499, 4.961], [3.507, 8.771, 1.437], [6.208, 11.543, 9.819], [13.703, 3.99, 8.512], [4.714, 5.179, 10.192], [9.184, 5.255, 1.583], [4.814, 11.393, 3.851], [8.235, 3.109, 10.585], [13.134, 6.883, 6.697], [10.595, 12.117, 2.209], [11.763, 8.515, 12.042], [11.71, 5.146, 10.831], [13.994, 9.739, 4.114], [2.973, 7.767, 4.451], [12.094, 13.611, 8.115], [2.197, 2.61, 1.536], [14.565, 9.24, 9.183], [8.578, 14.164, 8.002], [7.995, 9.456, 2.556], [2.348, 12.034, 10.205], [10.743, 2.484, 13.159], [8.244, 5.0, 12.06], [8.374, 0.694, 1.122], [5.611, 12.292, 7.658], [3.114, 10.143, 7.107], [1.496, 11.527, 1.98], [7.809, 12.987, 4.68], [5.699, 5.555, 6.859], [11.494, 8.076, 1.335], [10.31, 2.283, 7.654], [4.613, 3.012, 4.497], [2.493, 3.33, 7.547], [13.629, 13.993, 2.488], [11.783, 4.622, 5.137]], "Te": [[2.438, 5.106, 0.996], [3.303, 9.733, 10.797], [10.67, 13.31, 13.035], [10.744, 2.968, 3.442], [7.152, 2.918, 4.608], [9.217, 6.541, 7.509], [8.251, 7.112, 14.411], [0.456, 5.234, 11.904], [12.62, 11.386, 5.555], [10.152, 10.899, 9.658]]}}, "structure_relaxed_by_dft": {"cubic_cell_side_angstrom": 14.535, "positions_angstrom": {"As": [[7.864, 12.103, 6.87], [10.403, 4.81, 12.839], [1.423, 13.87, 2.313], [1.664, 8.274, 6.486], [12.422, 2.897, 10.346], [10.481, 0.12, 6.695], [9.678, 9.989, 12.128], [0.228, 11.57, 9.183], [2.88, 0.843, 7.86], [7.734, 9.698, 9.163], [4.678, 6.926, 8.499], [0.549, 11.711, 12.945], [13.128, 2.985, 2.293], [3.828, 11.154, 1.641], [8.345, 1.854, 12.538], [12.571, 7.835, 4.496]], "Ge": [[4.79, 3.816, 8.121], [12.668, 9.164, 14.126], [4.395, 2.233, 2.23], [9.059, 11.116, 3.755], [13.347, 6.637, 1.345], [9.165, 12.998, 0.543], [7.093, 4.573, 2.563], [12.36, 3.054, 6.802], [14.093, 14.399, 7.277], [7.356, 7.82, 4.138], [6.269, 14.25, 0.575], [4.352, 9.557, 5.173]], "Se": [[1.313, 14.014, 13.422], [4.77, 8.634, 13.821], [5.816, 6.579, 13.79], [5.746, 6.468, 3.006], [6.481, 8.884, 6.061], [14.347, 6.512, 3.484], [13.028, 4.46, 0.388], [4.851, 14.423, 2.471], [13.117, 11.499, 14.493], [0.155, 7.954, 14.412], [13.516, 12.134, 11.157], [2.677, 4.967, 12.939], [4.46, 0.861, 9.689], [0.868, 0.47, 9.164], [5.968, 1.737, 8.102], [3.567, 13.582, 12.607], [0.815, 12.707, 6.061], [11.258, 7.924, 7.887], [8.683, 14.155, 11.608], [5.962, 3.34, 0.822], [2.327, 6.542, 8.049], [13.074, 1.043, 0.834], [6.999, 12.015, 0.191], [5.049, 0.738, 13.284], [14.242, 2.726, 11.927], [2.044, 14.159, 4.657], [0.97, 8.717, 11.285], [13.63, 1.451, 5.591], [7.825, 8.551, 11.262], [10.285, 10.058, 5.51], [9.162, 6.46, 4.908], [3.512, 8.795, 1.338], [6.067, 11.463, 9.761], [13.692, 3.958, 8.501], [4.791, 5.115, 10.125], [9.159, 5.184, 1.533], [4.863, 11.394, 3.802], [8.106, 3.078, 10.497], [13.067, 6.908, 6.73], [10.591, 12.012, 2.164], [11.674, 8.584, 12.044], [11.598, 5.118, 10.737], [13.923, 9.787, 4.181], [2.942, 7.849, 4.41], [12.074, 13.69, 8.3], [2.149, 2.662, 1.512], [0.06, 9.171, 9.152], [8.549, 14.129, 7.993], [7.938, 9.439, 2.493], [2.423, 11.952, 10.171], [10.679, 2.41, 13.02], [8.126, 4.938, 11.946], [8.395, 0.661, 1.105], [5.541, 12.289, 7.583], [3.156, 10.072, 7.136], [1.467, 11.469, 2.017], [7.866, 13.001, 4.664], [5.733, 5.537, 6.783], [11.433, 8.117, 1.371], [10.25, 2.324, 7.609], [4.566, 3.041, 4.451], [2.543, 3.244, 7.596], [13.542, 13.973, 2.48], [11.767, 4.547, 5.042]], "Te": [[2.41, 5.132, 0.952], [3.312, 9.627, 10.785], [10.639, 13.178, 12.916], [10.716, 2.835, 3.433], [7.11, 2.904, 4.576], [9.161, 6.502, 7.468], [8.239, 7.105, 14.484], [0.398, 5.207, 11.86], [12.491, 11.399, 5.614], [10.01, 10.924, 9.71]]}}, "run_times": ["melt and quench on a learned NEP in LAMMPS, and an anneal on PET-MAD-S 1.6, 6 runs (98 to 102 atoms): 1,220 to 1,676 s each on 4 vCPUs (AMD EPYC).", "r²SCAN+rVV10 relaxation in VASP, 6 runs (98 to 102 atoms): 552 to 2,520 s each on 16 vCPUs (AMD EPYC, Intel Xeon).", "r²SCAN response to a field in VASP, 4 runs (98 to 102 atoms): 1,266 to 3,234 s each on 16 vCPUs (AMD EPYC, Intel Xeon).", "r²SCAN+rVV10 force constants in VASP, 4 runs (98 to 102 atoms): 835 to 1,056 s each on 16 vCPUs (AMD EPYC, Intel Xeon).", "r²SCAN+rVV10 elastic constants in VASP, 5 runs (98 to 102 atoms): 863 to 1,259 s each on 16 vCPUs (AMD EPYC).", "HSE06 levels in VASP, 4 runs (98 to 102 atoms): 194 to 260 s each on 16 vCPUs (AMD EPYC, Intel Xeon).", "r²SCAN optical spectrum in VASP, 4 runs (98 to 102 atoms): 419 to 926 s each on 16 vCPUs (AMD EPYC, Intel Xeon).", "r²SCAN+rVV10 elastic constants in VASP, with no result: 1,265 s on 16 vCPUs (AMD EPYC)."]}